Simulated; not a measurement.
{"formula": "RuZn3", "space_group": "Pm-3m", "property": "Bader charges", "method": {"name": "r²SCAN, with Bader's analysis of the density", "program": "our DFT code", "known_error": "In our tests on over 100 crystals, our DFT code's and VASP's mean charges of an element differed by 0.01 e in the median, and by about 0.3 e at most, in perchlorates, where our DFT code's match a calculation with all the electrons."}, "notes": ["A Bader charge is not an oxidation state: in a salt it's usually smaller, and in an alloy it also counts how the atoms share the space.", "Our own script averages the atoms' charges, and gives any maximum of the density on a bond between two like atoms of a non-metal or metalloid to those atoms.", "Electrons between the atoms, as in an electride, count as an atom's unless the density has a maximum there."], "structure": {"cell": {"a": 3.766}, "sites": [["Ru", "1a", 0, 0, 0], ["Zn", "3c", 0, 0.5, 0.5]], "relaxed_in": "r²SCAN", "starting_structure": "a calculated one from the Open Quantum Materials Database"}, "values": {"mean_charges_e": {"Ru": -0.51, "Zn": 0.17}, "mean_basin_volumes_Å3": {"Ru": 17.1, "Zn": 12.1}}, "ground_state": {"method": "r²SCAN", "program": "our DFT code", "energy_above_hull_meV_per_atom": 0, "magnetic_order": "none"}, "run_times": {"this_property": ["Our DFT code, r²SCAN single point with Bader charges (4 atoms, 4,000 k-points): 8 s on 4 vCPUs (AMD EPYC)."]}}